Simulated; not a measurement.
{"formula": "Bi6CrO12", "space_group": "R-3", "property": "refractive index and optical absorption", "method": {"name": "r²SCAN by independent particles, moved to HSE06's gap, without excitons, local fields, phonons or spin–orbit coupling", "program": "dft", "known_error": "In our tests on 54 crystals with direct gaps over 1.2 eV, it missed the refractive index measured below the gap by 3% on average, while Abbe numbers were about a quarter too high, and absorption near the edge was often only half the measured."}, "notes": ["If p, d or f levels of Bi form a band edge, spin–orbit coupling mixes them, which can brighten a weak or forbidden transition, though not one that parity forbids.", "The onsets share the error of HSE06's gap. In our tests on eight compounds of Cr, Fe, Co or Ni without moments, HSE06's gap was always wider than the measured one, by 0.5 to 2.3 eV, about as much as it lay above plain r²SCAN's.", "Coordinates of k are in the reciprocal axes of the conventional cell."], "structure": {"cell": {"a": 10.224, "c": 9.238}, "sites": [["Bi", "18f", 0.05, 0.244, 0.6621], ["Cr", "3a", 0, 0, 0], ["O", "18f", 0.0412, 0.2043, 0.3882], ["O", "18f", 0.0413, 0.1669, 0.8878]], "relaxed_in": "r²SCAN", "starting_structure": "a calculated one from the Alexandria database"}, "values": {"refractive_index_at_long_wavelengths": 3.15, "electronic_permittivity": 9.94, "refractive_index_at_589_nm": 1.86, "refractive_index_at_589_nm_by_polarisation": {"across c": 1.14, "along c": 3.3}, "birefringence_at_long_wavelengths": 0.402, "birefringence_at_589_nm": 2.156, "abbe_number": null, "onset_of_direct_absorption_at_1_per_μm_eV": 1.4, "onset_above_band_gap_eV": 0.34, "onset_of_direct_absorption_at_10_per_μm_eV": 1.53, "direct_absorption_at_589_nm_per_μm": 45, "efficiency_of_an_ideal_solar_cell_0.5_μm_thick_by_direct_absorption_percent": 22.8}, "ground_state": {"method": "r²SCAN", "program": "dft", "energy_above_hull_meV_per_atom": 141, "magnetic_order": "none"}, "notes_on_the_results": {"notes": ["Every transition is moved up by 0.53 eV, which makes the least direct gap 1.39 eV, as in HSE06. The band gap in HSE06 is 1.05 eV, and without phonons nothing is absorbed between the two.", "The transition across r²SCAN's least direct gap, at the zone-boundary point k = (0.5, 0, 0.5), is weak: its Kane energy 2|p|²/m is 0.23 eV, as a mean over polarisations (0.30 across c and 0.11 along c). No transition at that point up to 3.0 eV higher has a mean Kane energy of 1 eV.", "The polarisations' onsets lie close together: their spread, from where one reaches 1 per μm to where all do, is 0.02 eV.", "Up to 8 eV, the mean ε₂, smoothed by 0.1 eV, has peaks of 18 at 1.8 eV and 6.8 at 6.1 eV.", "Light of 589 nm lies above the direct gap, so the index there is the real part of a complex one, which we haven't tested and which can change fast with the wavelength. The mean index doesn't rise from 656 nm to 486, where it is 3.09 and 2.08, so it has no Abbe number.", "The mean indices, the absorption, its onsets and the efficiency are from n and k averaged over the three principal polarisations, whose permittivities are the eigenvalues of the complex tensor. The electronic permittivity is the mean of those eigenvalues in the static limit, and so needn't be the mean index squared. At 589 nm the three polarisations have indices of 1.14, 1.14 and 3.30, and coefficients 4πk/λ of 61, 61 and 14 per μm. Where the polarisations differ much, a real film or powder can be far from their mean, depending on its grains' size and orientation. For the first and second polarisations, ε₁ is negative, and a flat face would reflect 64% of the light, so the coefficient says how fast light dies away inside the crystal, and not how much of a beam is absorbed. Strong transitions at lower photon energies push at least one polarisation's ε₁ near or below zero there. Local fields and those transitions' lifetimes would move and weaken that resonance, so the values at this wavelength are only rough.", "Sunlight (AM1.5G) offers 45.5 mA/cm² above the band gap of 1.05 eV, of which a film 500 nm thick on a mirror, with no reflection at its front, absorbs 32.9 by direct transitions. With only the radiative loss of a perfect absorber with that gap, a film's efficiency would be 22.8%. With so indirect a gap a real film also absorbs with a phonon's help, as silicon does, and could be far more efficient.", "Spin–orbit coupling, which is left out, narrows the band gap by 0.05 eV, but hardly changes the least direct one.", "The remaining notes are on the crystal's structure and ground state.", "At its size, the gap in r²SCAN is typically 20 to 40% too narrow, by our tests, and can be under half the real one."]}, "run_times": {"this_property": ["HSE06 single point with band energies (19 atoms, 4×4×4 k-mesh, bands at 1 k-point): 29 s on 16 vCPUs (AMD EPYC).", "r²SCAN single point with independent-particle optics (19 atoms, 128 k-points, 152 bands, k·p interpolation between the k-points): 91 s on 4 vCPUs (AMD EPYC).", "r²SCAN single point with independent-particle optics (19 atoms, 128 k-points, 1 k-point for the optics, 30 empty bands): 31 s on 4 vCPUs (AMD EPYC).", "Together these used 16 vCPU-minutes."]}}